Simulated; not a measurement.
{"formula": "LaZr2Ni9", "space_group": "R-3m", "property": "magnetic ground state among collinear orders", "method": {"name": "r²SCAN", "program": "dft", "known_error": "On metals of V to Ni other than oxides and halides in our tests, it told rightly whether a magnet has a net moment or is an antiferromagnet in 82 of 96, made strong magnets' net moments 14% too large on average, and gave moments to 13 of 22 that have no magnetic order. Its competing phases and elements may have used any of our builds. Put on one zero, their energies agreed within 0.13 meV per atom in nine of ten, but about one magnetic run in fifty ended in another state."}, "values": {"magnetic_order": "none", "kind_of_order_is_decided_in_this_method": true, "net_moment_μB_per_formula_unit": 0.0}, "structure": {"cell": {"a": 4.898, "c": 23.776}, "sites": [["La", "3a", 0, 0, 0], ["Zr", "6c", 0, 0, 0.1407], ["Ni", "3b", 0, 0, 0.5], ["Ni", "6c", 0, 0, 0.3334], ["Ni", "18h", 0.1644, 0.8356, 0.2468]], "relaxed_in": "r²SCAN", "starting_structure": "a calculated one from the Alexandria database"}, "ground_state": {"method": "r²SCAN", "program": "dft", "energy_above_hull_meV_per_atom": 38}, "notes_on_the_results": {"notes": ["No lower state came from starting with parallel or opposed spins."]}}